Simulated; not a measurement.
{"formula": "La3Ir4Zn4", "space_group": "Immm", "property": "Bader charges", "method": {"name": "r²SCAN, with Bader's analysis of the density", "program": "our DFT code", "known_error": "In our tests on over 100 crystals, our DFT code's and VASP's mean charges of an element differed by 0.01 e in the median, and by about 0.3 e at most, in perchlorates, where our DFT code's match a calculation with all the electrons."}, "notes": ["A Bader charge is not an oxidation state: in a salt it's usually smaller, and in an alloy it also counts how the atoms share the space.", "Our own script averages the atoms' charges, and gives any maximum of the density on a bond between two like atoms of a non-metal or metalloid to those atoms.", "Electrons between the atoms, as in an electride, count as an atom's unless the density has a maximum there.", "The values leave out spin–orbit coupling."], "values": {"mean_charges_e": {"La": 1.53, "Ir": -1.35, "Zn": 0.2}, "mean_basin_volumes_Å3": {"La": 20.2, "Ir": 25.0, "Zn": 14.1}}, "structure": {"cell": {"a": 4.222, "b": 7.222, "c": 14.228}, "sites": [["La", "2a", 0, 0, 0], ["La", "4j", 0.5, 0, 0.37], ["Ir", "4h", 0, 0.18, 0.5], ["Ir", "4i", 0, 0, 0.2174], ["Zn", "8l", 0, 0.3124, 0.3297]], "relaxed_in": "r²SCAN", "starting_structure": "a calculated one from the Alexandria database"}, "ground_state": {"method": "r²SCAN", "program": "our DFT code", "energy_above_hull_meV_per_atom": 62, "magnetic_order": "none"}, "run_times": {"this_property": ["Our DFT code, r²SCAN single point with Bader charges (11 atoms, 432 k-points): 44 s on 4 vCPUs (AMD EPYC)."]}}